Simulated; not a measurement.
{"formula": "KMo3Te3", "space_group": "P6_3/m", "property": "optical response and colour of a metal", "method": {"name": "r²SCAN+rVV10", "program": "dft", "known_error": "In our tests on 21 metals, its reflectance near 633 nm missed the measured one by 4 percentage points in the median, but by 19 to 28 in copper, TiN and AuAl₂, and in an earlier test by 38 in VN."}, "notes": ["The spectrum is that of independent particles, without local fields or spin–orbit coupling. The free electrons' damping isn't calculated, but taken as 0.1 eV. The transitions between bands are smeared by 0.1 eV, and their lifetimes, which would smooth peaks and dips, are left out.", "A reflectance is a flat surface's at normal incidence, and the colour is that of its mirror reflection in daylight. They and ε are means over polarisations. The film is free-standing and has that mean ε, and the sunlight is AM1.5G. The sphere is far smaller than the wavelength, and a value for a range is a mean over photon energy.", "The lowest plasmon is taken as the first energy at which ε₁ rises through zero with an ε₂ under 2, or under 5 if that zero is sharp. The strongest peak of energy loss can lie far higher."], "caution": "Some of these results are doubtful; see the notes after them.", "values": {"unscreened_plasma_energy_of_free_electrons_eV": 1.57, "least_unscreened_plasma_energy_over_polarisations_eV": 0.14, "polarisation_of_plasmon_and_onset": "along c", "lowest_plasmon_eV": 0.66, "interband_onset_eV": 1.37, "width_of_clear_window_above_plasmon_eV": 0.7, "reflectance_percent": {"450 nm": 43, "550 nm": 40, "633 nm": 38, "650 nm": 38}, "permittivity_at_633_nm": {"ε1": 15, "ε2": 8.0}, "interband_ε2": {"0.5 eV": 0.0, "0.75 eV": 0.21, "1 eV": 0.17, "1.25 eV": 3.2, "1.5 eV": 6.1, "2 eV": 8.2, "3 eV": 14, "5 eV": 11}, "colour_CIELAB": {"L*": 69, "a*": 1, "b*": -3, "C*": 4}, "sunlight_absorbed_by_an_opaque_piece_percent": 61, "daylight_through_a_10_nm_film_percent": 33, "width_of_hyperbolic_range_eV": 0.3, "absorption_of_a_small_sphere_in_water_um2_per_um3": {"400 to 700 nm": 6.7, "700 to 1350 nm": 1.6}, "mean_interband_ε2_from_800_to_2500_nm": 1.8}, "structure": {"cell": {"a": 9.637, "c": 4.589}, "sites": [["K", "2c", "1/3", "2/3", 0.25], ["Mo", "6h", 0.031, 0.1711, 0.25], ["Te", "6h", 0.3659, 0.3009, 0.25]], "relaxed_in": "r²SCAN+rVV10", "starting_structure": "a calculated one from the Materials Project"}, "ground_state": {"method": "r²SCAN+rVV10", "program": "dft", "energy_above_hull_meV_per_atom": 0, "magnetic_order": "none"}, "notes_on_the_results": {"notes": ["The free electrons' plasma energy is 1.57 eV (0.1 across c and 2.7 along c). The plasmon is given for light polarised along c, where the crystal conducts best. With the transitions between bands, the lowest plasmon lies at 0.66 eV, where that polarisation's ε₁ rises through zero and ε₂, with the free electrons' part, is 2.5. With such a loss a zero counts only if its width is under a fifth of its energy, and this one's width is 0.09 eV, which depends on the assumed damping. By axis, the lowest plasmons are: none under 8 eV (a zero at 5.07 eV is too damped) across c and 0.66 eV along c.", "Up to 8 eV, the mean ε₂ of the transitions between bands has local peaks of 14 at 3.5 eV and 13 at 4.6 eV. For light polarised along c, the ε₂ of the transitions between bands first reaches 1 at 1.37 eV. It stays under 1 from the plasmon up to 1.37 eV, which is a clear window of 0.70 eV.", "At 633 nm, depending on the polarisation, it reflects 37% across c and 41% along c, a contrast of 4 points.", "Between 0.5 and 5 eV, a small sphere of it in water absorbs with its most prominent peak at 0.61 eV, where its cross-section for each volume is 6.8 μm² per μm³ and ε is −3.2 + 3.2i for the polarisation that absorbs most. By 5 eV that cross-section has risen further, to 47. The sphere's plasmon needs ε₁ near −3.5 and a small ε₂.", "From 0.3 eV, the lowest energy that is looked at, to 0.60 eV the crystal is hyperbolic: ε₁ is negative for one polarisation and positive for another, and in both larger in size than ε₂. The loss matters least at 0.39 eV, where ε is 13 + 0.03i across c and −30 + 12i along c. Its upper end is set by the negative ε₁, and just beyond it ε is −3.2 + 3.2i along c.", "Its free electrons move almost only along one direction. Such a metal often opens a gap by a Peierls distortion, which needs a larger cell or less symmetry than the relaxation allows.", "The remaining notes are on the crystal's structure and ground state.", "The ground state's bands, in r²SCAN+rVV10, touch or overlap only slightly, and that functional can close a real gap."]}, "run_times": {"this_property": ["r²SCAN+rVV10 single point with independent-particle optics (14 atoms, 128 k-points, 132 empty bands): 99 min on 4 vCPUs (AMD EPYC)."]}}